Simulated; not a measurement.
{"formula": "K2Pb(SO4)2", "space_group": "R-3m", "property": "Bader charges", "method": {"name": "r²SCAN, with Bader's analysis of the density", "program": "our DFT code", "known_error": "In our tests on over 100 crystals, our DFT code's and VASP's mean charges of an element differed by 0.01 e in the median, and by about 0.3 e at most, in perchlorates, where our DFT code's match a calculation with all the electrons."}, "notes": ["A Bader charge is not an oxidation state: in a salt it's usually smaller, and in an alloy it also counts how the atoms share the space.", "Our own script averages the atoms' charges, and gives any maximum of the density on a bond between two like atoms of a non-metal or metalloid to those atoms.", "The values leave out spin–orbit coupling.", "The remaining notes are on the crystal's structure and ground state.", "The gap in r²SCAN is typically 20 to 30% too narrow, by our tests.", "With spin–orbit coupling a gap in r²SCAN is usually too narrow, so it needn't be nearer the real one than the gap without."], "caution": "The crystal's structure or ground state is in some doubt; see the notes after the results.", "structure": {"cell": {"a": 5.495, "c": 20.831}, "sites": [["K", "6c", 0, 0, 0.2019], ["Pb", "3a", 0, 0, 0], ["S", "6c", 0, 0, 0.4022], ["O", "6c", 0, 0, 0.3315], ["O", "18h", 0.1471, 0.8529, 0.5734]], "relaxed_in": "r²SCAN", "starting_structure": "a measured one from the Crystallography Open Database"}, "values": {"mean_charges_e": {"K": 0.89, "Pb": 1.58, "S": 4.06, "O": -1.43}, "mean_basin_volumes_Å3": {"K": 17.7, "Pb": 20.6, "S": 3.5, "O": 14.8}}, "ground_state": {"method": "r²SCAN", "program": "our DFT code", "energy_above_hull_meV_per_atom": 0, "magnetic_order": "none"}, "notes_on_the_results": {"notes": ["The remaining notes are on the crystal's structure and ground state.", "Learned potentials relaxed some other structures of this formula and put them higher, and DFT didn't calculate them, so one may still be lower."]}, "run_times": {"this_property": ["Our DFT code, r²SCAN single point with Bader charges (13 atoms, 245 k-points): 17 s on 4 vCPUs (AMD EPYC)."]}}